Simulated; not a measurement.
{"formula": "YCoBC", "space_group": "P4/nmm", "property": "plasma frequency and Fermi velocity", "method": {"name": "r²SCAN", "program": "The DFT code and BoltzTraP2 26.3.1", "known_error": "In our tests on 28 metals, its plasma frequencies missed the measured ones by 13% in the median and were mostly too high, most of all in the magnets Fe and FeSn, at 1.7 and 2.6 times the measured."}, "notes": ["BoltzTraP2 interpolated the bands from 275 irreducible k-points. The sums over the Fermi surface are at 300 K, without spin–orbit coupling. The plasma frequency is Drude's, unscreened. All electrons are taken to have one mean free path λ, which isn't calculated. Correlations that make electrons heavier are left out.", "These are the figures of the magnetic order that is given, and can change much with that order.", "The remaining notes are on the crystal's structure and ground state.", "r²SCAN puts the magnetic metals Cr, Fe and Co too low in energy beside many of their compounds, so one that has been made can seem unstable, most of all where that element is among its competing phases.", "r²SCAN can give a metal moments that are too large, or that the real one lacks, and can choose the wrong order."], "values": {"plasma_frequency_eV": 3.4, "rms_fermi_velocity_1e5_m_per_s": 3.12, "resistivity_times_mean_free_path_1e-16_ohm_m2": 15.3, "lowest_plasma_frequency_eV": 1.6, "highest_plasma_frequency_eV": 4.01, "resistivity_times_mean_free_path_along_best_axis_1e-16_ohm_m2": 11.2, "resistivity_times_mean_free_path_along_worst_axis_1e-16_ohm_m2": 54.9}, "structure": {"origin_choice": 2, "cell": {"a": 3.532, "c": 7.772}, "sites": [["Y", "2c", 0.25, 0.25, 0.337], ["Co", "2a", 0.75, 0.25, 0], ["B", "2c", 0.25, 0.25, 0.8443], ["C", "2c", 0.25, 0.25, 0.6525]], "relaxed_in": "r²SCAN", "starting_structure": "a calculated one from the Alexandria database"}, "ground_state": {"method": "r²SCAN", "program": "dft", "energy_above_hull_meV_per_atom": 61, "magnetic_order": "antiferromagnetic"}, "notes_on_the_results": {"notes": ["The plasma frequency is 4.01 eV in the ab plane and 1.60 along c, with a root mean square of 3.40. On their own k-mesh, these sums have 0.55 states per eV and atom at the Fermi level.", "The resistivity times λ is 11.2 × 10⁻¹⁶ Ω m² in the ab plane and 54.9 along c, with a harmonic mean of 15.3."]}, "run_times": {"this_property": ["r²SCAN single point with band energies, 5 runs (16 atoms, 484 k-points, spin-polarised): from 15 s (bands at 56 k-points) to 33 s (bands at 320 k-points) on 16 vCPUs (AMD EPYC), summing to 2.0 min.", "BoltzTraP2, band interpolation and Boltzmann transport, 3 runs (16 atoms, 26 bands): from 6 s (56 irreducible k-points) to 8 s (275 irreducible k-points) on 4 vCPUs (AMD EPYC), summing to 20 s.", "Together these used 34 vCPU-minutes."]}}